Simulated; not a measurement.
{"formula": "MnFeTi(PO4)3", "space_group": "R3c", "property": "relaxed structure and formation energy", "method": {"name": "r²SCAN+U (U = 1.7 eV on Mn, 2.5 eV on Fe and 1.4 eV on Ti)", "program": "dft", "known_error": "On oxides and halides with a U in our tests, it missed measured formation enthalpies by 0.03 eV per atom and volumes by 1% on average. Its competing phases and elements may have used any of our builds. Put on one zero, their energies agreed within 0.13 meV per atom in nine of ten, but about one magnetic run in fifty ended in another state."}, "notes": ["A learned potential took the relaxation's first steps, and DFT finished it. No distortion of lower symmetry was looked for, except any that an order of spins or orbitals brings, so the crystal may be unstable against one.", "The hull is built from a list of measured and predicted phases of these elements, in the same method. Most of those were relaxed by a learned potential and then loosely by DFT, which in a few left the potential's cell as it was.", "The energies of the metals with a U, and of O₂, F₂ and Cl₂, each have a shift that is fitted to measured formation enthalpies.", "A label such as O1 counts that element's sites, in the structure's order.", "The formation energy is relative to Mn's fitted energy, Fe's fitted energy, Ti's fitted energy, black P (measured enthalpies usually start from red P or else from white P, which lies higher) and O₂'s fitted energy.", "Our list of phases has no other structure of this formula, so none was compared.", "The relaxed crystal is itself among the listed phases, one from the Materials Project.", "In our tests on oxides, the gap in r²SCAN with a U missed measured ones by 0.5 eV on average, and was about as often too wide as too narrow.", "r²SCAN+U can choose the wrong magnetic order, or give one to a crystal that really has none."], "structure": {"cell": {"a": 8.572, "c": 20.961}, "sites": [["Mn", "6a", 0, 0, -0.0001], ["Fe", "6a", 0, 0, 0.1431], ["Ti", "6a", 0, 0, 0.3526], ["P", "18b", -0.0013, 0.2929, 0.2468], ["O", "18b", 0.0213, 0.1834, 0.9196], ["O", "18b", 0.1413, 0.4674, 0.8539], ["O", "18b", 0.1454, 0.4766, 0.9737], ["O", "18b", 0.1658, 0.4809, 0.2429]], "relaxed_in": "r²SCAN+U (U = 1.7 eV on Mn, 2.5 eV on Fe and 1.4 eV on Ti)", "before_relaxation": {"source": "a calculated one from the Materials Project", "space_group": "R3c", "cell": {"a": 8.65, "c": 21.194}, "sites": [["Mn", "6a", 0, 0, 0], ["Fe", "6a", 0, 0, 0.1435], ["Ti", "6a", 0, 0, 0.3523], ["P", "18b", 0.0002, 0.2934, 0.2468], ["O", "18b", 0.0218, 0.1849, 0.9191], ["O", "18b", 0.14, 0.4712, 0.8544], ["O", "18b", 0.1458, 0.4772, 0.9737], ["O", "18b", 0.1674, 0.4808, 0.2431]]}}, "values": {"formation_energy_eV_per_atom": -2.537, "energy_above_hull_meV_per_atom": 0, "band_gap_eV": 2.63, "gap_is_direct": true, "least_direct_gap_eV": 2.63, "density_g_per_cm3": 3.31, "volume_Å3_per_atom": 12.35, "magnetic_order": "antiferromagnetic", "kind_of_order_is_decided_in_this_method": true, "net_moment_μB_per_formula_unit": 0.0, "dimensions_of_bonding": 3, "is_polar": true, "nearest_neighbours_Å": {"P–O": 1.51, "Ti–O": 1.88, "Fe–O": 1.92, "Mn–O": 2.21}, "neighbours": {"Mn": "6 O (3 at 2.21 and 3 at 2.25 Å)", "Fe": "6 O (3 at 1.92 and 3 at 2.07 Å) [FeO₆ octahedron, angles 79 to 99°]", "Ti": "6 O (3 at 1.88 and 3 at 2.05 Å) [TiO₆ octahedron, angles 78 to 97°]", "P": "4 O (1 at 1.51, 1 at 1.53 and 2 at 1.55 Å)", "O1": "1 P at 1.55 Å, 1 Ti at 2.05 Å and 1 Mn at 2.25 Å", "O2": "1 P at 1.51 Å and 1 Fe at 1.92 Å (P–O–Fe 153°)", "O3": "1 P at 1.55 Å and 1 Ti at 1.88 Å (P–O–Ti 156°)", "O4": "1 P at 1.53 Å, 1 Fe at 2.07 Å and 1 Mn at 2.21 Å"}, "shortest_distances_of_other_pairs_Å": {"Mn–Fe": 3.0, "Mn–Ti": 3.09}, "lowest_mixture_of_other_formulas": [{"formula": "MnTi4(PO4)6", "space_group": "R-3", "share_of_atoms": 0.486, "formation_energy_eV_per_atom": -2.8, "structure_is_from": "the Materials Project"}, {"formula": "FePO4", "space_group": "P-1", "share_of_atoms": 0.25, "formation_energy_eV_per_atom": -2.197, "structure_is_from": "the Materials Project"}, {"formula": "Mn2P2O7", "space_group": "C2/m", "share_of_atoms": 0.229, "formation_energy_eV_per_atom": -2.459}, {"formula": "Fe2O3", "space_group": "R-3c", "share_of_atoms": 0.035, "formation_energy_eV_per_atom": -1.703, "structure_is_from": "the Materials Project"}], "energy_above_that_mixture_meV_per_atom": -4}, "notes_on_the_results": {"notes": ["Through its 6 O, Mn shares faces with 1 Fe and 1 Ti, and corners with 6 P. Through its 6 O, Fe shares a face with 1 Mn, and corners with 6 P. Through its 6 O, Ti shares a face with 1 Mn, and corners with 6 P. Through its 4 O, P shares corners with 2 Mn, 2 Fe and 2 Ti.", "The FePO₄ in the mixture lies 17 meV per atom below a measured form, which is in space group P3_121 (COD 1518115).", "Occupations of the d shells' natural orbitals, out of 1 for each spin, with U = 2.5 eV on Fe and 1.7 eV on Mn and 1.4 eV on Ti: Mn, majority 1.00 × 2, 0.99 × 3 and minority 0.07 × 2, 0.02 × 3; Fe, majority 1.00, 0.99 × 4 and minority 0.21 × 2, 0.10 × 2, 0.07; Ti, 0.27 × 2, 0.18 × 2, 0.14 in both spins.", "The band gap is direct, at Γ."]}, "run_times": {"relaxation_and_ground_state": ["The learned potential PET-OMat, first guess at the structure, which DFT may not use (36 atoms): 10 s on 4 vCPUs (AMD EPYC).", "r²SCAN+U single point, 4 runs (36 atoms, 3×3×3 k-mesh, spin-polarised): from 34 s (light settings) to 55 s on 4 vCPUs (AMD EPYC), summing to 2.9 min.", "r²SCAN+U single point, 12 runs (spin-polarised): from 13 s (36 atoms, 3×3×3 k-mesh, light settings) to 46 s (72 atoms, 16 k-points, light settings) on 16 vCPUs (AMD EPYC), summing to 5.8 min.", "r²SCAN+U relaxation (36 atoms, 3×3×3 k-mesh, spin-polarised, 7 steps): 28 s on 16 vCPUs (AMD EPYC).", "r²SCAN+U single point with band energies, 2 runs (36 atoms, 108 k-points, spin-polarised): 36 s (bands at 4 k-points) and 75 s (bands at 43 k-points) on 16 vCPUs (AMD EPYC).", "Together these used 2.4 vCPU-hours."]}}